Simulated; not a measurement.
{"formula": "B4C", "space_group": "Cm", "property": "the elastic constants, and the bulk, shear and Young's moduli", "method": {"name": "small strains, starting from the crystal as relaxed in r²SCAN+D4", "program": "our DFT code", "run_in": "r²SCAN+D4", "as_run": ["Our DFT code strained the relaxed crystal, in r²SCAN+D4."], "by_quantity": ["elastic constant C₁₁, elastic constant C₁₂, elastic constant C₁₃, elastic constant C₃₃, elastic constant C₄₄, elastic constant C₆₆: r²SCAN+D4; in the model cell's axes, which needn't be the real crystal's"], "in_general": "The cell is strained slightly along each independent direction, its atoms are relaxed, and the elastic constants are read from the stresses, in the ground state's own method and magnetic order. The moduli are Hill's means for a dense polycrystal at 0 K. They say how a perfect crystal gives at first, and nothing of when it yields or breaks. Our DFT code, VASP or ABINIT gives the forces and stresses, and our own scripts fit the constants to them. Outside our DFT code they also relax the atoms, and they correct VASP's stress for its cutoff.", "caveats": ["Real boron carbide has mostly B₁₁C icosahedra and C–B–C chains, and is rhombohedral because the C takes different places in different icosahedra. In this ordered monoclinic model it always takes the same."]}, "notes": ["Our DFT code strained the relaxed crystal, in r²SCAN+D4."], "structure": {"cell": {"a": 8.738, "b": 5.588, "c": 5.042, "beta": 118.88}, "sites": [["B", "2a", 0, 0, 0], ["B", "2a", 0.1853, 0, 0.657], ["B", "2a", 0.3836, 0, 0.6315], ["B", "2a", 0.6941, 0, 0.81], ["B", "4b", 0.0249, 0.1623, 0.3242], ["B", "4b", 0.1326, 0.2564, 0.1192], ["B", "4b", 0.2513, 0.2539, 0.5139], ["B", "4b", 0.3569, 0.1608, 0.3043], ["C", "2a", 0.1965, 0, 0.9946], ["C", "2a", 0.5729, 0, 0.9246], ["C", "2a", 0.8173, 0, 0.7007]], "relaxed_in": "r²SCAN+D4", "starting_structure": "a calculated one from the Materials Project"}, "values": {"bulk_modulus_in_GPa": 247, "shear_modulus_in_GPa": 216, "Young's_modulus_in_GPa": 502}, "notes_on_the_results": {"notes": ["Elastic constants in GPa (atoms relaxed under strains of about 1%, x along a and y in the plane of a and b): C₁₁ = 527, C₁₂ = 95.2, C₁₃ = 91.2, C₂₂ = 572, C₂₃ = 89.1, C₃₃ = 579, C₄₄ = 221, C₅₅ = 208, C₆₆ = 202, C₁₅ = −30.2, C₂₅ = 48.8, C₃₅ = 36.7, C₄₆ = 31.7.", "A polycrystal, by Hill's mean: bulk modulus 247 GPa, shear modulus 216 GPa, Young's modulus 502 GPa, Poisson's ratio 0.16.", "A scan of these strained cells with the program dftd4 found no sharp step in D4."]}, "run_times": {"this_calculation": ["Our DFT code, r²SCAN+D4 relaxation in a fixed cell for the elastic constants, 9 runs (15 atoms, 180 k-points): from 10 s (3 steps) to 48 s (5 steps) on 16 vCPUs, summing to 3.2 min.", "dftd4, D4 dispersion coefficients under strain (15 atoms): 2 s on 4 vCPUs (AMD EPYC).", "Together these used 51 vCPU-minutes."]}}